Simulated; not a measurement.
{"formula": "Y2Mo2O7", "space_group": "I4_1/a", "property": "band gap and magnetic moments under pressure", "method": {"name": "r²SCAN+U (U = 2.7 eV on Mo), from cells of slightly less and more volume with the shape and atoms relaxed, at 0 K", "program": "dft", "known_error": "In our tests of r²SCAN on nine mostly stiff crystals without moments, the gap's dE/d ln V was on average 1.0 eV from the measured one and its dE/dP 7 meV per GPa, though a soft crystal's error per GPa can be many times that, and those tests say nothing of a magnet's slopes."}, "notes": ["The remaining notes are on the crystal's structure and ground state.", "The gap in r²SCAN+U may be too narrow, but a U on Mo or W can also open a gap in a crystal that is really a metal.", "r²SCAN+U can choose the wrong magnetic order, or give one to a crystal that really has none.", "With a U, an order of the d orbitals can distort a crystal far more than it really does."], "values": {"gap_slope_with_pressure_meV_per_GPa": -10.2, "gap_slope_with_log_volume_eV": 2.0, "least_direct_gap_slope_with_log_volume_eV": 1.22, "log_moment_slope_with_log_volume": 0.15, "hydrostatic_bulk_modulus_GPa": 195}, "structure": {"origin_choice": 2, "cell": {"a": 7.288, "c": 10.278}, "sites": [["Y", "8c", 0, 0, 0], ["Mo", "8d", 0, 0, 0.5], ["O", "4a", 0, 0.25, 0.125], ["O", "8e", 0, 0.25, 0.413], ["O", "16f", 0.2102, 0.0337, 0.6334]], "relaxed_in": "r²SCAN+U (U = 2.7 eV on Mo)", "starting_structure": "a measured one from the Crystallography Open Database"}, "ground_state": {"method": "r²SCAN+U", "program": "dft", "energy_above_hull_meV_per_atom": 0, "band_gap_eV": 0.87, "magnetic_order": "ferromagnetic"}, "notes_on_the_results": {"notes": ["With 2% less and more volume (steps of 0.02 in ln V), and the shape and atoms relaxed, in the same magnetic order, the pressure changes by +4.07 and −3.74 GPa, which is a bulk modulus of 195 GPa. Each 1% of volume changes a by 0.33% and c by 0.34%.", "The r²SCAN+U gap changes by −41 meV when squeezed and by +39 meV when stretched, so dE/d ln V is 2.00 eV and dE/dP is −10.2 meV per GPa.", "The least direct gap changes by −25 meV when squeezed and by +24 meV when stretched, so its dE/d ln V is 1.22 eV and its dE/dP is −6.3 meV per GPa.", "The integral of the spin density's size, which is 0.38 μB per atom, changes by −0.29% when squeezed and by +0.32% when stretched, so d ln m/d ln V is 0.15. The net moment doesn't change.", "The remaining notes are on the crystal's structure and ground state.", "The crystal's relaxation began in space group Fd-3m with 22 atoms in the primitive cell, and didn't keep that symmetry."]}, "run_times": {"this_property": ["r²SCAN+U relaxation in a fixed cell, 5 runs (22 atoms, 5×5×5 k-mesh, spin-polarised): from 18 s (1 step) to 1.8 min (4 steps) on 16 vCPUs (AMD EPYC), summing to 3.5 min.", "r²SCAN+U single point with band energies, 3 runs (22 atoms, 5×5×5 k-mesh, bands at 18 k-points, spin-polarised): 14 to 35 s each on 16 vCPUs (AMD EPYC), summing to 80 s.", "Together these used 78 vCPU-minutes."]}}